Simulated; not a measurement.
{"formula": "Sr3Mg2Cu2As4", "space_group": "P-3m1", "property": "band gap", "method": {"name": "HSE06, without phonons or spin–orbit coupling, but for the values that name the coupling", "program": "dft", "known_error": "In our tests on 80 compounds of Cu or Ag, HSE06 missed the measured gap by 0.35 eV on average, and was usually too narrow."}, "values": {"band_gap_eV": 1.0, "gap_type": "indirect", "valence_top_at": "Γ", "conduction_bottom_at": "L", "least_direct_gap_eV": 1.25, "least_direct_gap_at": "Γ", "band_gap_with_spin_orbit_eV": 0.96}, "structure": {"cell": {"a": 4.317, "c": 15.979}, "sites": [["Sr", "1a", 0, 0, 0], ["Sr", "2c", 0, 0, 0.265], ["Mg", "2d", "1/3", "2/3", 0.4405], ["Cu", "2d", "1/3", "2/3", 0.867], ["As", "2d", "1/3", "2/3", 0.1325], ["As", "2d", "1/3", "2/3", 0.6113]], "relaxed_in": "r²SCAN", "starting_structure": "a calculated one from the Alexandria database"}, "ground_state": {"method": "r²SCAN", "program": "dft", "energy_above_hull_meV_per_atom": 7, "band_gap_eV": 0.59, "magnetic_order": "none"}, "notes_on_the_results": {"notes": ["The gap with spin–orbit coupling is HSE06's, less the 0.04 eV that the coupling takes from the gap in r²SCAN on this structure."]}, "run_times": {"this_property": ["HSE06 single point with band energies, 2 runs (11 atoms, 98 k-points): 44 s (bands at 1 k-point) and 45 s (bands at 2 k-points) on 16 vCPUs (AMD EPYC).", "r²SCAN+SOC single point with band energies (11 atoms, 98 k-points, with a search for the band edges over many further k-points): 13 s on 16 vCPUs (AMD EPYC).", "Together these used 27 vCPU-minutes.", "Of these, the runs added for a study of the band edges with spin–orbit coupling (methods run: r²SCAN+SOC) used 3.5 vCPU-minutes.", "A calculation may also rest on runs that weren't added for it."]}}